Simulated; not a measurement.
{"formula": "NiSbF5", "space_group": "P-1", "property": "refractive index and optical absorption", "method": {"name": "r²SCAN+U by independent particles, moved to HSE06's gap, without excitons, local fields, phonons or spin–orbit coupling", "program": "dft", "known_error": "We have no test on magnets, and in our tests on 54 other crystals with direct gaps over 1.2 eV, it missed the refractive index measured below the gap by 3% on average."}, "notes": ["In a magnet one shift for all transitions is crude, and those within an ion's own shell, which colour many such crystals, are missing. If p, d or f levels of Sb form a band edge, spin–orbit coupling mixes them, which can brighten a weak or forbidden transition, though not one that parity forbids, and can shrink the spread between polarisations.", "The onsets share the error of HSE06's gap. In our tests on 44 magnetic insulators of 3d metals, HSE06 missed the measured gap, mostly an edge of absorption, by 0.7 eV on average, and was usually too wide.", "The remaining notes are on the crystal's structure and ground state.", "In our tests on five chlorides and bromides, the gap in r²SCAN with a U was up to 1.5 eV too narrow. We have tested no fluoride, whose gap may be several eV too narrow.", "r²SCAN+U can choose the wrong magnetic order, or give one to a crystal that really has none."], "values": {"refractive_index_at_long_wavelengths": 1.65, "electronic_permittivity": 2.71, "refractive_index_at_589_nm": 1.67, "refractive_index_at_589_nm_by_polarisation": {"at 37° from a": 1.6, "at 30° from c": 1.69, "at 46° from b": 1.71}, "birefringence_at_long_wavelengths": 0.104, "birefringence_at_589_nm": 0.111, "abbe_number": 40, "onset_of_direct_absorption_at_1_per_μm_eV": 5.46, "onset_above_band_gap_eV": 0.1, "onset_of_direct_absorption_at_10_per_μm_eV": 6.14, "direct_absorption_at_589_nm_per_μm": 0, "efficiency_of_an_ideal_solar_cell_0.5_μm_thick_by_direct_absorption_percent": 0.0}, "structure": {"cell": {"a": 5.121, "b": 5.781, "c": 7.293, "alpha": 76.47, "beta": 74.85, "gamma": 72.16}, "sites": [["Ni", "1a", 0, 0, 0], ["Ni", "1f", 0.5, 0, 0.5], ["Sb", "2i", 0.1061, 0.5872, 0.7159], ["F", "2i", 0.15, 0.6465, 0.1202], ["F", "2i", 0.1772, 0.165, 0.1373], ["F", "2i", 0.1977, 0.3227, 0.439], ["F", "2i", 0.2995, 0.9373, 0.7698], ["F", "2i", 0.2646, 0.8059, 0.462]], "relaxed_in": "r²SCAN+U (U = 2.4 eV on Ni)", "starting_structure": "a calculated one from the Alexandria database"}, "ground_state": {"method": "r²SCAN+U", "program": "dft", "energy_above_hull_meV_per_atom": 85, "magnetic_order": "antiferromagnetic"}, "notes_on_the_results": {"notes": ["Every transition is moved up by 1.01 eV, which makes the least direct gap 5.36 eV, as in HSE06. That is also its band gap.", "The transition across r²SCAN+U's least direct gap is forbidden or nearly so: its Kane energy 2|p|²/m is under 0.01 eV. The first transition at that point whose mean Kane energy is 1 eV or more lies 1.37 eV higher.", "Some polarisation reaches 1 per μm at 5.41 eV, and at 5.85 eV all of them do, a spread of 0.44 eV. The first polarisation lies at 34° from c and the last at 48° from a, 83° apart.", "Up to 12 eV, the mean ε₂, smoothed, has peaks of 3.0 at 6.7 eV and 3.2 at 8.3 eV."]}, "run_times": {"this_property": ["HSE06 single point with band energies (28 atoms, 18 k-points, bands at 7 k-points, spin-polarised): 97 s on 16 vCPUs (AMD EPYC).", "r²SCAN+U single point with independent-particle optics, 2 runs (28 atoms, 120 k-points, spin-polarised): 2.4 min (1 k-point for the optics, 69 empty bands) and 77 min (104 empty bands) on 16 vCPUs (Intel Xeon).", "Together these used 22 vCPU-hours."]}}